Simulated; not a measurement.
{"formula": "HfCo4Rh", "space_group": "F-43m", "property": "plasma frequency and Fermi velocity", "method": {"name": "r²SCAN", "program": "The DFT code and BoltzTraP2 26.3.1", "known_error": "In our tests on 28 metals, its plasma frequencies missed the measured ones by 13% in the median and were mostly too high, most of all in the magnets Fe and FeSn, at 1.7 and 2.6 times the measured."}, "notes": ["BoltzTraP2 interpolated the bands from 104 irreducible k-points. The sums over the Fermi surface are at 300 K, without spin–orbit coupling. The plasma frequency is Drude's, unscreened. All electrons are taken to have one mean free path λ, which isn't calculated. Correlations that make electrons heavier are left out.", "These are the figures of the magnetic order that is given, and can change much with that order.", "The remaining notes are on the crystal's structure and ground state.", "r²SCAN puts the magnetic metals Cr, Fe and Co too low in energy beside many of their compounds, so one that has been made can seem unstable, most of all where that element is among its competing phases.", "The magnetic orders were compared without spin–orbit coupling, which is strong on Rh, and can change which is lowest.", "r²SCAN can give a metal moments that are too large, or that the real one lacks, and can choose the wrong order."], "values": {"plasma_frequency_eV": 3.34, "rms_fermi_velocity_1e5_m_per_s": 2.86, "resistivity_times_mean_free_path_1e-16_ohm_m2": 16.5, "spin_polarisation_of_current_percent": 62}, "structure": {"cell": {"a": 6.742}, "sites": [["Hf", "4a", 0, 0, 0], ["Co", "16e", 0.6253, 0.6253, 0.6253], ["Rh", "4c", 0.25, 0.25, 0.25]], "relaxed_in": "r²SCAN", "starting_structure": "a calculated one from the Alexandria database"}, "ground_state": {"method": "r²SCAN", "program": "dft", "energy_above_hull_meV_per_atom": 53, "magnetic_order": "ferromagnetic"}, "notes_on_the_results": {"notes": ["The mean plasma frequency is 3.00 eV for the majority spin and 1.45 eV for the minority spin, which add in squares. In these sums the two spins have 0.22 and 0.45 states per eV and atom, with root-mean-square velocities of 4.51 and 1.51 × 10⁵ m/s. With one relaxation time, the current's spin polarisation is 62%, in favour of the majority spin."]}, "run_times": {"this_property": ["r²SCAN single point with band energies, 2 runs (6 atoms, 11×11×11 k-mesh, spin-polarised): 20 s (bands at 45 k-points) and 26 s (bands at 104 k-points) on 4 vCPUs (AMD EPYC).", "r²SCAN single point with band energies (6 atoms, 11×11×11 k-mesh, bands at 320 k-points, spin-polarised): 24 s on 16 vCPUs (AMD EPYC).", "BoltzTraP2, band interpolation and Boltzmann transport, 2 runs (6 atoms, 12 bands): 11 s (45 irreducible k-points) and 12 s (104 irreducible k-points) on 4 vCPUs (AMD EPYC).", "Together these used 11 vCPU-minutes."]}}